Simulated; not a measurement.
{"formula": "Fe2Co3Ge", "space_group": "P-3m1", "property": "magnetocrystalline anisotropy and orbital moments", "method": {"name": "r²SCAN with spin–orbit coupling, in the projected form, by second variation, summed by tetrahedra", "program": "dft", "known_error": "On 20 ferromagnetic metals in our tests, given their measured structures and orders, it had the measured easy direction for 16 and the anisotropy constant within a factor of two for 10, but another order can reverse its sign. r²SCAN has no unique form for spins that can tilt. On 60 random magnets with small cells, in the DFT code but with smearing, older PAW data and coarser k-meshes, the spin–orbit part in its multicollinear form, which we trust less, differed from the projected form's by a median of 21%, and had the other sign for 6. In the projected form, second variation came within 10% of self-consistent runs for 56 of the 58 of those that had both."}, "notes": ["The anisotropy is for 0 K, and includes the dipolar energy. We haven't tested the orbital moments against measurements.", "An element's sites are numbered as they come in the structure.", "The remaining notes are on the crystal's structure and ground state.", "r²SCAN puts the magnetic metals Cr, Fe and Co too low in energy beside many of their compounds, so one that has been made can seem unstable, most of all where that element is among its competing phases.", "r²SCAN can give a metal moments that are too large, or that the real one lacks, and can choose the wrong order."], "caution": "Some of these results are doubtful; see the notes after them.", "values": {"anisotropy_constant_MJ_per_m3": -0.02, "anisotropy_energy_meV_per_magnetic_atom": -0.0017, "easy_plane_at_right_angles_to": "c", "direction_is_clear_of_the_k_point_error": false, "spin_magnetisation_T": 1.83, "orbital_moments_μB": {"spins along c": {"Fe1": 0.054, "Fe2": 0.046, "Fe3": 0.05, "Co1": 0.048, "Co2": 0.043, "Co3": 0.064}, "spins along a": {"Fe1": 0.05, "Fe2": 0.047, "Fe3": 0.049, "Co1": 0.054, "Co2": 0.044, "Co3": 0.058}}}, "structure": {"cell": {"a": 4.025, "c": 9.889}, "sites": [["Fe", "1a", 0, 0, 0], ["Fe", "1b", 0, 0, 0.5], ["Fe", "2d", "1/3", "2/3", 0.1661], ["Co", "2c", 0, 0, 0.2479], ["Co", "2d", "1/3", "2/3", 0.4168], ["Co", "2d", "1/3", "2/3", 0.9195], ["Ge", "2d", "1/3", "2/3", 0.667]], "relaxed_in": "r²SCAN", "starting_structure": "a calculated one from the Alexandria database"}, "ground_state": {"method": "r²SCAN", "program": "dft", "energy_above_hull_meV_per_atom": 2, "magnetic_order": "ferromagnetic"}, "notes_on_the_results": {"notes": ["Spin–orbit coupling is added to the collinear state by second variation. In r²SCAN the spin moments within atomic spheres are Fe1 3.16, Fe2 3.10, Fe3 3.11, Co1 1.68, Co2 1.52, Co3 1.89 μB. The magnetic atoms are taken to be those of Fe1, Fe2, Fe3, Co1, Co2 and Co3.", "The spins come out lying in the plane at right angles to c. Along c they cost 0.0017 meV per magnetic atom more, so K = −0.0200 MJ/m³, to within about 0.0112 from the k-points and how they are summed. K is too near its error, so which direction is easier isn't settled.", "In meV per magnetic atom, the energy along a less that along c is made of +0.0051 from spin–orbit coupling in second variation with smearing, +0.0000 from removing the smearing and −0.0068 from the dipolar fields between the atoms (without a sample's shape). Half the change in each element's spin–orbit energy is Fe +0.0084, Co −0.0029, Ge −0.0003. That splits what two elements cause together equally between them, and would add up to the first part if second order were exact.", "Orbital moments are means over a site's atoms, projected on orthogonalised (Löwdin) atomic orbitals, in second variation, and positive where parallel to the atom's spin.", "The anisotropy field 2|K|/M would be 0.0275 T, but no field, magnetic hardness or energy product is given as a value, since K's sign isn't settled.", "The dipolar part is summed over the spin density of the run without spin–orbit coupling. It leaves out each atom's field on itself, taking an atom to be all the points that lie nearest to it.", "In its projected form, r²SCAN sees the spin density only along the direction that is being tested, so a tilt of the spins away from that direction has no exchange field.", "The finest k-mesh has 1,944 points. The directions' energies are summed on it by tetrahedra, which have no smearing but converge more slowly with the k-mesh. The density, the spin and orbital moments and the elements' shares have a Gaussian smearing of 0.1 eV. The PAW data and the cutoff, of 561 eV, are the defaults of the DFT code."]}, "run_times": {"this_property": ["r²SCAN single point (12 atoms, 243 k-points, spin-polarised): 20 s on 4 vCPUs (Intel Xeon).", "NumPy and SciPy, dipolar sum over the spin density: 6 s on 4 vCPUs (Intel Xeon).", "r²SCAN single point with force-theorem magnetic anisotropy, continued from the converged state (12 atoms, 243 k-points, 1,944-point k-mesh for the non-self-consistent bands, spin-polarised): 3.8 min on 4 vCPUs (Intel Xeon).", "Together these used 17 vCPU-minutes."]}}